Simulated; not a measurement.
{"material": "amorphous Ge₂₅Ga₈Te₆₇", "nominal_atomic_percent": {"Ga": 8.0, "Ge": 25.0, "Te": 67.0}, "how_its_cells_were_made": "A learned potential (a NEP) cooled 6 melts of about 100 atoms (starting temperature 1200 K) at 0.7 K/ps, under 0.3 GPa, and another, PET-MAD, annealed them. VASP, in r²SCAN+rVV10 without spin, then relaxed each glass's atoms and volume at 0 K. The melts were cooled under a load, which was chosen to bring six trial glasses near their measured densities. So fast a quench leaves more disorder than a real glass has, and the composition may really crystallise or unmix.", "cell": "Number 4 of 6. One cell's values scatter about the glass's.", "atoms_in_the_cell": {"Ga": 8, "Ge": 25, "Te": 67}, "structure": {"method": "A learned potential's quench, last relaxed in r²SCAN+rVV10 by our DFT code.", "cubic_cell_side_angstrom": 15.017, "positions_angstrom": {"Ga": [[13.01, 9.72, 8.55], [11.02, 12.32, 13.9], [10.48, 10.01, 5.44], [5.45, 10.15, 10.61], [11.94, 2.88, 13.68], [2.01, 0.29, 2.25], [2.46, 8.22, 4.43], [13.7, 8.33, 11.36]], "Ge": [[13.93, 14.47, 14.64], [14.29, 2.26, 9.98], [4.94, 4.27, 7.47], [10.07, 9.02, 1.39], [12.05, 2.8, 6.43], [1.76, 4.76, 3.77], [13.38, 14.38, 12.23], [2.42, 14.89, 12.48], [2.32, 12.47, 4.59], [7.41, 13.26, 14.87], [5.45, 4.99, 4.16], [7.37, 11.6, 7.64], [5.61, 9.15, 14.31], [8.29, 3.95, 13.38], [1.89, 9.08, 0.53], [7.8, 0.14, 3.17], [0.5, 3.41, 0.23], [0.52, 1.24, 6.65], [9.11, 14.9, 6.82], [9.85, 3.41, 9.99], [5.96, 3.8, 10.95], [12.39, 6.44, 6.37], [3.33, 1.09, 9.51], [7.26, 10.97, 13.92], [5.13, 7.84, 7.13]], "Te": [[13.24, 0.73, 7.92], [13.38, 1.83, 0.69], [3.39, 2.29, 12.03], [0.37, 10.58, 14.06], [6.23, 1.73, 1.8], [9.85, 3.09, 0.22], [5.74, 2.07, 8.62], [3.98, 13.92, 3.19], [1.49, 14.0, 14.84], [5.87, 4.58, 13.83], [3.57, 11.57, 9.41], [9.13, 13.23, 8.81], [7.69, 8.84, 2.44], [10.21, 1.16, 3.32], [9.47, 6.02, 12.26], [12.51, 12.8, 0.99], [8.0, 10.87, 5.26], [6.83, 5.76, 6.31], [7.8, 12.71, 2.33], [4.45, 13.3, 11.99], [10.8, 6.6, 0.74], [13.44, 8.69, 13.94], [4.08, 10.37, 1.05], [13.05, 5.05, 12.85], [0.21, 12.05, 3.12], [4.02, 6.72, 2.88], [14.21, 8.39, 6.34], [9.72, 9.98, 13.92], [3.75, 3.27, 5.33], [7.3, 11.77, 11.47], [9.96, 6.46, 3.44], [9.44, 2.45, 7.4], [9.38, 14.29, 13.56], [14.97, 10.48, 10.22], [12.3, 12.15, 11.57], [0.51, 3.73, 12.63], [0.29, 6.56, 10.27], [11.4, 8.51, 10.1], [0.04, 5.79, 1.37], [4.18, 6.15, 9.12], [8.09, 5.53, 9.89], [0.45, 14.7, 10.66], [6.79, 0.05, 5.61], [7.48, 4.01, 2.83], [5.12, 12.99, 7.54], [1.95, 6.68, 14.48], [11.81, 1.3, 11.55], [14.77, 14.81, 3.46], [4.23, 8.52, 12.21], [3.54, 10.32, 5.53], [7.95, 2.04, 11.58], [12.53, 4.72, 8.34], [0.51, 8.8, 2.74], [1.34, 6.48, 6.11], [6.81, 7.08, 0.34], [7.03, 9.15, 8.72], [1.66, 13.85, 6.8], [5.47, 14.87, 14.2], [14.83, 2.85, 4.67], [2.71, 2.66, 1.4], [12.37, 11.36, 6.68], [10.08, 7.63, 6.54], [12.4, 5.17, 4.08], [10.92, 14.2, 5.06], [1.66, 2.93, 8.38], [11.68, 10.14, 3.09], [1.87, 8.61, 9.27]]}}, "density": {"method": "The volume that VASP's r²SCAN+rVV10 gave after the learned potential's quench.", "known_error": "It was about 4% under the measured density in 32 chalcogenide glasses and films.", "g_per_cm3": 5.36}, "thermal_conductivity": {"method": "Calculated by the harmonic theory of Allen and Feldman, in r²SCAN+rVV10 without spin, by our plane-wave PAW DFT code. That relaxed the cell's atoms again at its volume, to 0.003 eV/Å, and found its force constants by perturbation theory, at 420 eV and Γ. They were interpolated to 4×4×4 wavevectors. The long-ranged forces of the Born charges are left out in this cell, where the filled and empty levels at that k-point, which may be a defect's, lie within 0.5 eV, and the levels there are smeared by 0.05 eV. A mode's diffusivity sums its couplings to the others by the heat flux, and we gave that sum's delta function a Gaussian's standard deviation of 0.29 meV, which is four spacings of the lower half of the modes. The modes have Bose–Einstein statistics, and the structure is frozen at every temperature. Anharmonicity, the long free paths of sound waves, any electrons' heat and a film's interfaces are left out.", "known_error": "It usually reads low, and it failed its check on changes. For about 35 chalcogenide glasses and films at room temperature, it gave a median of about 0.75 of the measured value, and 0.6 to 1.15 for eight in ten. Most bulk selenides read about 0.7, as did Ge₂Sb₂Te₅, the best-measured film, while one laboratory's films and two Te-rich glasses mostly read high. It followed the changes among bulk Ge–Ga–Se glasses, but among like tellurides it did worse than assuming none. Other temperatures are unchecked, and many such glasses soften or crystallise below 600 K.", "at_300_k_w_per_m_k": 0.134, "along_x_y_and_z_at_300_k_w_per_m_k": [0.123, 0.135, 0.144], "by_temperature_w_per_m_k": {"100 K": 0.126, "150 K": 0.131, "200 K": 0.132, "250 K": 0.133, "300 K": 0.134, "400 K": 0.134, "500 K": 0.135, "600 K": 0.135}}, "run_times": ["r²SCAN+rVV10 relaxation, perturbation theory and Allen–Feldman sums in our DFT code (100 atoms): 3,894 s on 16 vCPUs (AMD EPYC)."]}